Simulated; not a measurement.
{"formula": "MnIr3", "space_group": "I4/mmm", "property": "Bader charges", "method": {"name": "r²SCAN, with Bader's analysis of the density", "program": "our DFT code", "known_error": "In our tests on over 100 crystals, our DFT code's and VASP's mean charges of an element differed by 0.01 e in the median, and by about 0.3 e at most, in perchlorates, where our DFT code's match a calculation with all the electrons."}, "notes": ["Sites are numbered by element in the order of the structure's list, and are given only where an element's atoms differ by 0.05 e or more.", "A Bader charge is not an oxidation state: in a salt it's usually smaller, and in an alloy it also counts how the atoms share the space.", "Our own script averages the atoms' charges, and gives any maximum of the density on a bond between two like atoms of a non-metal or metalloid to those atoms.", "Electrons between the atoms, as in an electride, count as an atom's unless the density has a maximum there.", "The values leave out spin–orbit coupling.", "The remaining notes are on the crystal's structure and ground state.", "r²SCAN can give a metal moments that are too large, or that the real one lacks, and can choose the wrong order."], "caution": "The crystal's structure or ground state is in some doubt; see the notes after the results.", "structure": {"cell": {"a": 3.817, "c": 7.659}, "sites": [["Mn", "2a", 0, 0, 0], ["Ir", "2b", 0, 0, 0.5], ["Ir", "4d", 0, 0.5, 0.25]], "relaxed_in": "r²SCAN", "starting_structure": "a calculated one from the Alexandria database"}, "values": {"mean_charges_e": {"Mn": 0.99, "Ir": -0.33}, "charges_of_unlike_sites_e": {"Ir1": -0.28, "Ir2": -0.36}, "mean_basin_volumes_Å3": {"Mn": 9.0, "Ir": 15.6}}, "ground_state": {"method": "r²SCAN", "program": "our DFT code", "energy_above_hull_meV_per_atom": 16, "magnetic_order": "antiferromagnetic"}, "notes_on_the_results": {"notes": ["The remaining notes are on the crystal's structure and ground state.", "Learned potentials relaxed some other structures of this formula and put them higher, and DFT didn't calculate them, so one may still be lower."]}, "run_times": {"this_property": ["Our DFT code, r²SCAN single point with Bader charges (8 atoms, 810 k-points, spin-polarised): 37 s on 4 vCPUs (AMD EPYC)."]}}